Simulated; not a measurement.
{"material": "bilayer Sr₂FeO₃Br", "family": "bilayers of layered halides, oxides and other crystals", "design": {"layer": "Sr2FeO3Br"}, "joint": "bilayer Sr₂FeO₃Br", "method": "Two layers in vacuum, at 0 K, with their atoms and lattice relaxed in r²SCAN+rVV10 (PAW, 500 eV, and 700 eV for the lattice). They are also pressed up to 1.2 Å closer and relaxed again, and the lower minimum is kept. Stiffnesses are those between the layers' centres of mass, with each plane of atoms free to move as a whole, and that for shear is the mean of two directions. The parted layers keep the joint's lattice. Where a crystal has two unlike gaps that alternate, only one is calculated. Band gaps are found on a k-mesh, where any spin–orbit shift is r²SCAN's, and any shift to HSE06 is interpolated from a mesh that may be coarser. Energies and forces have no spin–orbit coupling or dipole correction. No other stacking, magnetic order or charge-density wave is sought.", "check_against_measurements": {"summary": "The gap was compared with those of 43 bulk crystals (Crystallography Open Database), 36 of them with halogens outermost. On the 40 that gave a value it was 0.02 Å too wide on average, and 0.11 Å off in a change between two of them, against 1.0 Å for predicting none. Only three had gaps under 2 Å, which came out about 0.16 Å too narrow, and without them the error is 0.09 Å against 0.46. All but one had at most 8 atoms in a layer's cell, as only half of the list does. The comparison leaves out hydroxides, which are unchecked, and five layers with pnictogens outermost that had been compared earlier, one of which was 1.1 Å wider than its bulk crystal. The stiffnesses were compared with 13 crystals' each, nearly all from a bulk crystal's elastic constants or vibrations, which needn't be a bilayer's. A change in the shear stiffness was off by a factor of 2.3, against 2.7 for predicting none, and one in the normal stiffness by a factor of 2.6, which is no better than predicting none. Without that same pnictogen the factors are 1.5 and 1.9. The work of separation is unchecked.", "properties": {"gap between the layers": {"bar": "met", "least_change_taken_as_resolved": "0.35 Å"}}, "failed": {"normal stiffness": "an error in a change of 0.96 in the logarithm, against a bar of 0.25 and 0.88 for predicting no change"}}, "caution": "Some of these results are doubtful; see the notes after them.", "start": "The layers began as they lie in a library's structure of the crystal, in space group 129, which a learned potential had relaxed. Their gap began at 2.83 Å. Once relaxed, they were pressed 0.8 Å closer and relaxed again, which led to the same energy, within 0.002 J/m².", "spins": "The spins began parallel. In one layer as it began, they lower the cell's energy by 4.15 eV. The cell's moment is 19.50 μB.", "k_mesh": [14, 14], "values": {"normal_stiffness_GPa_per_nm": 34.3, "breathing_mode_per_cm": 15.7, "breathing_mode_share_of_rigid_motion": 0.99, "shear_stiffness_GPa_per_nm": 29.5, "shear_modes_per_cm": [14.3, 14.3], "gap_between_outermost_nuclei_angstrom": 2.572, "nearest_atoms": "Br–Br", "nearest_distance_angstrom": 3.79, "work_of_separation_J_per_m2": 0.32, "rigid_pull_angstrom_and_J_per_m2": [[-0.359, 0.0466], [-0.179, 0.0098], [0.001, 0.0], [0.181, 0.0073], [0.361, 0.0248], [0.541, 0.048], [0.721, 0.0736], [0.901, 0.0995], [1.081, 0.1242]], "one_layer_as_it_lies_in_the_joint": {"method": "r²SCAN+rVV10 without spin–orbit coupling", "band_gap_eV": 0}, "bilayer": {"method": "r²SCAN+rVV10 without spin–orbit coupling", "band_gap_eV": 0}}, "structure_before_relaxing": {"lattice_angstrom": [[3.9742, 0.0, 0.0], [0.0, 3.9742, 0.0], [0.0, 0.0, 43.2]], "symbols": ["Sr", "Br", "Fe", "O", "Sr", "O", "O", "Sr", "O", "Fe", "O", "O", "Sr", "Br", "Sr", "Br", "Fe", "O", "Sr", "O", "O", "Sr", "O", "Fe", "O", "O", "Sr", "Br"], "positions_angstrom": [[1.987, 0.0, 8.838], [0.0, 1.987, 7.411], [0.0, 1.987, 10.803], [1.987, 1.987, 10.469], [1.987, 0.0, 12.414], [0.0, 0.0, 10.469], [0.0, 1.987, 12.716], [0.0, 1.987, 15.182], [1.987, 0.0, 14.879], [1.987, 0.0, 16.793], [1.987, 1.987, 17.126], [0.0, 0.0, 17.126], [0.0, 1.987, 18.758], [1.987, 0.0, 20.184], [1.987, 0.0, 24.442], [0.0, 1.987, 23.016], [0.0, 1.987, 26.407], [1.987, 1.987, 26.074], [1.987, 0.0, 28.018], [0.0, 0.0, 26.074], [0.0, 1.987, 28.321], [0.0, 1.987, 30.786], [1.987, 0.0, 30.484], [1.987, 0.0, 32.397], [1.987, 1.987, 32.731], [0.0, 0.0, 32.731], [0.0, 1.987, 34.362], [1.987, 0.0, 35.789]], "layer": [0, 0, 0, 0, 0, 0, 0, 0, 0, 0, 0, 0, 0, 0, 1, 1, 1, 1, 1, 1, 1, 1, 1, 1, 1, 1, 1, 1]}, "structure": {"lattice_angstrom": [[3.9277, 0.0, 0.0], [0.0, 3.9277, 0.0], [0.0, 0.0, 43.2]], "symbols": ["Sr", "Br", "Fe", "O", "Sr", "O", "O", "Sr", "O", "Fe", "O", "O", "Sr", "Br", "Sr", "Br", "Fe", "O", "Sr", "O", "O", "Sr", "O", "Fe", "O", "O", "Sr", "Br"], "positions_angstrom": [[1.964, 0.0, 9.134], [0.0, 1.964, 7.697], [0.0, 1.964, 11.075], [1.964, 1.964, 10.754], [1.964, 0.0, 12.642], [0.0, 0.0, 10.754], [0.0, 1.964, 12.961], [0.0, 1.964, 15.407], [1.964, 0.0, 15.088], [1.964, 0.0, 16.974], [1.964, 1.964, 17.295], [0.0, 0.0, 17.295], [0.0, 1.964, 18.916], [1.964, 0.0, 20.314], [1.964, 0.0, 24.283], [0.0, 1.964, 22.885], [0.0, 1.964, 26.225], [1.964, 1.964, 25.904], [1.964, 0.0, 27.792], [0.0, 0.0, 25.904], [0.0, 1.964, 28.111], [0.0, 1.964, 30.557], [1.964, 0.0, 30.238], [1.964, 0.0, 32.124], [1.964, 1.964, 32.445], [0.0, 0.0, 32.445], [0.0, 1.964, 34.065], [1.964, 0.0, 35.502]], "layer": [0, 0, 0, 0, 0, 0, 0, 0, 0, 0, 0, 0, 0, 0, 1, 1, 1, 1, 1, 1, 1, 1, 1, 1, 1, 1, 1, 1]}, "notes_on_the_results": {"warnings": ["The lack of a band gap may be false. Many crystals with a partly filled d shell owe theirs to opposed spins, ordered orbitals or a distortion, and none of those was sought."]}, "run_times": ["r²SCAN+rVV10 single points, 2 runs (14 atoms): 9 to 22 s each on 16 vCPUs (AMD EPYC, Intel Xeon).", "r²SCAN+rVV10 relaxation of the lattice in the DFT code, 2 runs (28 atoms): 468 to 496 s each on 16 vCPUs (AMD EPYC).", "r²SCAN+rVV10 relaxation, 3 runs (14 to 28 atoms): 44 to 75 s each on 16 vCPUs (AMD EPYC).", "r²SCAN+rVV10 single points, 150 runs (28 atoms): 36 to 494 s each on 16 vCPUs (AMD EPYC, Intel Xeon).", "r²SCAN+rVV10 band edges, 2 runs (14 to 28 atoms): 29 to 143 s each on 16 vCPUs (AMD EPYC, Intel Xeon)."]}